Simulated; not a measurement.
{"formula": "Ca2GeO4", "space_group": "Fddd", "property": "dielectric response", "method": {"name": "r²SCAN perturbation theory, at 0 K", "program": "dft", "known_error": "In our tests against measurements, in r²SCAN, electronic permittivities of main-group and closed-shell compounds were typically 4% too high (65 crystals), and static ones under 20 were 4% off (85, mostly measured at room temperature)."}, "notes": ["The indices and the reflectance, at normal incidence, hold well below the gap and above the vibrations, and the polarisability is by Clausius and Mossotti's relation. A single permittivity is a mean over directions, and the single index and the reflectance follow from the mean electronic permittivity. The principal indices are listed lowest first, and the birefringence is their spread.", "Tensors have x along a and y in the plane of a and b, and a Born tensor is that of the atom at its site's listed position, with a row for each direction of the field.", "The listed frequencies are harmonic, at Γ and transverse, with each degenerate set given once. Stability away from Γ wasn't calculated.", "The remaining notes are on the crystal's structure and ground state.", "The gap in r²SCAN is typically 20 to 30% too narrow, by our tests."], "structure": {"origin_choice": 2, "cell": {"a": 6.308, "b": 10.105, "c": 12.242}, "sites": [["Ca", "16f", 0.125, 0.4371, 0.125], ["Ge", "8a", 0.125, 0.125, 0.125], ["O", "32h", 0.0371, 0.2629, 0.447]], "relaxed_in": "r²SCAN", "starting_structure": "a calculated one from the Alexandria database"}, "values": {"static_permittivity": 8.74, "electronic_permittivity": 3.11, "ionic_permittivity": 5.62, "refractive_index": 1.76, "principal_refractive_indices": [1.759, 1.762, 1.771], "birefringence": 0.012, "reflectance_below_the_gap": 0.076, "electronic_polarisability_Å3_per_formula_unit": 9.62, "static_permittivity_tensor": [[10.2, 0, 0], [0, 8.51, 0], [0, 0, 7.49]], "electronic_permittivity_tensor": [[3.1, 0, 0], [0, 3.14, 0], [0, 0, 3.09]], "born_charges_e": [{"site": "Ca", "mean": 2.38, "tensor": [[2.37, 0, -0.01], [0, 2.21, 0], [-0.02, 0, 2.56]]}, {"site": "Ge", "mean": 2.89, "tensor": [[2.83, 0, 0], [0, 3.21, 0], [0, 0, 2.64]]}, {"site": "O", "mean": -1.91, "tensor": [[-1.89, 0.29, -0.26], [0.31, -1.91, 0.03], [-0.33, 0.06, -1.94]]}], "infrared_active_frequencies_cm-1": [146, 202, 203, 219, 239, 274, 292, 314, 355, 374, 414, 682, 694, 729], "permittivity_that_each_adds": [0.08, 1.41, 0.04, 0.96, 0.25, 0.17, 0.52, 0.03, 0.16, 0.98, 0.52, 0.17, 0.21, 0.14], "other_optical_frequencies_cm-1": [99, 116, 128, 169, 182, 205, 207, 208, 227, 249, 259, 289, 320, 326, 348, 390, 395, 421, 460, 465, 707, 720, 750, 754, 764], "highest_polar_longitudinal_frequency_cm-1": 794}, "ground_state": {"method": "r²SCAN", "program": "dft", "energy_above_hull_meV_per_atom": 26, "magnetic_order": "none"}, "notes_on_the_results": {"notes": ["Of the 5.62 that the ions add to the mean permittivity, 1.41 comes from the vibration at 202 cm⁻¹ (kinetic energy 47% Ca, 40% O and 13% Ge), 0.98 from that at 374 cm⁻¹ (81% O and 14% Ca) and 0.96 from that at 219 cm⁻¹ (47% Ca, 40% O and 13% Ge). The polar vibrations' mean frequency, weighted by what each adds and taken over inverse squares, is 262 cm⁻¹.", "The lowest optical vibration's kinetic energy is 40% Ge, 38% Ca and 21% O, and the highest one's 100% O.", "The structure's symmetry forbids piezoelectricity.", "The remaining notes are on the crystal's structure and ground state.", "The crystal lies 26 meV per atom above another structure of this formula, a measured one (COD 2104154) in space group Pnma."]}, "run_times": {"this_property": ["r²SCAN DFPT Γ-point phonons, permittivity and Born charges with their ground state (14 atoms, 48 k-points, further k-points of its own for the field's response): 20 s on 16 vCPUs (AMD EPYC)."]}}